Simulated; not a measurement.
{"formula": "Li4YSbO6", "space_group": "C2", "property": "spin–orbit splittings at the band edges", "method": {"name": "r²SCAN with spin–orbit coupling", "program": "dft", "known_error": "In our tests on 11 semiconductors with no atom heavier than tellurium, r²SCAN's split-off energies were typically 5% under the measured ones (in Carrier and Wei, arXiv:cond-mat/0403409), while its gaps are usually too narrow, and its spin splittings have had only one test against measurement (Sakano et al., arXiv:1205.3005)."}, "notes": ["The bands, and so the gap, were made self-consistent with spin–orbit coupling, with no atom moved.", "Coordinates of k are in the reciprocal axes of the conventional cell.", "The remaining notes are on the crystal's structure and ground state.", "The gap in r²SCAN is typically 20 to 30% too narrow, by our tests."], "structure": {"cell": {"a": 5.394, "b": 9.614, "c": 5.199, "beta": 107.83}, "sites": [["Li", "2a", 0, 0, 0], ["Li", "2a", 0, 0.2812, 0], ["Li", "2a", 0, 0.6787, 0], ["Li", "2b", 0, 0.8153, 0.5], ["Y", "2b", 0, 0.4788, 0.5], ["Sb", "2b", 0, 0.1477, 0.5], ["O", "4c", 0.2158, 0, 0.734], ["O", "4c", 0.2202, 0.2964, 0.734], ["O", "4c", 0.2335, 0.1485, 0.2665]], "relaxed_in": "r²SCAN", "starting_structure": "a calculated one from the Open Quantum Materials Database"}, "values": {"r²SCAN_gap_without_the_coupling_eV": 4.17, "r²SCAN_gap_with_the_coupling_eV": 4.17, "valence_top_at": "zone-boundary point k = (0, 1, 0)", "conduction_bottom_at": "Γ", "valence_spin_splitting_meV": 0, "valence_spin_splitting_coefficient_α_eV_Å": "under 0.05", "conduction_spin_splitting_meV": 0, "conduction_spin_splitting_coefficient_α_eV_Å": "under 0.05"}, "ground_state": {"method": "r²SCAN", "program": "dft", "energy_above_hull_meV_per_atom": 45, "magnetic_order": "none"}, "notes_on_the_results": {"notes": ["Without the coupling, neither edge is a threefold level that lies clear of the other bands, so no split-off energy is given.", "Spins at the valence edge: the band's two branches lie within 1 meV of each other. Near the zone-boundary point k = (0, 1, 0) they have no splitting that is linear in k, or one with a coefficient under 0.05 eV Å. The fit gives about 0.017, which is too small to be resolved here.", "Spins at the conduction edge: the band's two branches lie within 1 meV of each other. Near Γ they have no splitting that is linear in k, or one with a coefficient under 0.05 eV Å."]}, "run_times": {"this_property": ["r²SCAN+SOC single point with band energies (12 atoms, 80 k-points, with a search for the band edges over many further k-points): 17 s on 16 vCPUs (Intel Xeon)."]}}